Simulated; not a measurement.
{"formula": "Bi14MoO24", "space_group": "P1", "property": "Bader charges", "method": {"name": "r²SCAN, with Bader's analysis of the density", "program": "our DFT code", "known_error": "In our tests on over 100 crystals, our DFT code's and VASP's mean charges of an element differed by 0.01 e in the median, and by about 0.3 e at most, in perchlorates, where our DFT code's match a calculation with all the electrons."}, "notes": ["Sites are numbered by element in the order of the structure's list, and are given only where an element's atoms differ by 0.05 e or more.", "A Bader charge is not an oxidation state: in a salt it's usually smaller, and in an alloy it also counts how the atoms share the space.", "Our own script averages the atoms' charges, and gives any maximum of the density on a bond between two like atoms of a non-metal or metalloid to those atoms.", "The values leave out spin–orbit coupling.", "The remaining notes are on the crystal's structure and ground state.", "With spin–orbit coupling a gap in r²SCAN is usually too narrow, so it needn't be nearer the real one than the gap without."], "caution": "The crystal's structure or ground state is in some doubt; see the notes after the results.", "structure": {"cell": {"a": 8.767, "b": 8.793, "c": 10.585, "alpha": 65.77, "beta": 65.8, "gamma": 89.85}, "sites": [["Bi", "1a", 0, 0, 0], ["Bi", "1a", 0.0249, 0.4947, 0.6617], ["Bi", "1a", 0.1157, 0.9342, 0.3539], ["Bi", "1a", 0.1979, 0.4081, 0.9973], ["Bi", "1a", 0.25, 0.8349, 0.6611], ["Bi", "1a", 0.3368, 0.339, 0.3229], ["Bi", "1a", 0.4061, 0.8055, 0.0034], ["Bi", "1a", 0.5345, 0.7504, 0.318], ["Bi", "1a", 0.5992, 0.2128, -0.0007], ["Bi", "1a", 0.6788, 0.7156, 0.6681], ["Bi", "1a", 0.745, 0.1459, 0.3212], ["Bi", "1a", 0.8145, 0.6225, 0.9784], ["Bi", "1a", 0.9042, 0.0591, 0.6675], ["Bi", "1a", 0.942, 0.5545, 0.3175], ["Mo", "1a", 0.4839, 0.3031, 0.6315], ["O", "1a", 0.0099, 0.8743, 0.8229], ["O", "1a", 0.0727, 0.5807, 0.816], ["O", "1a", 0.0896, 0.399, 0.4183], ["O", "1a", 0.1386, 0.7688, 0.1698], ["O", "1a", 0.1646, 0.0316, 0.5088], ["O", "1a", 0.226, 0.7328, 0.5081], ["O", "1a", 0.2713, 0.209, 0.6973], ["O", "1a", 0.2882, 0.2733, 0.1709], ["O", "1a", 0.3545, 0.6484, 0.9067], ["O", "1a", 0.4717, 0.9462, 0.1619], ["O", "1a", 0.4674, 0.6065, 0.1565], ["O", "1a", 0.4873, 0.4663, 0.6887], ["O", "1a", 0.581, 0.3951, 0.4268], ["O", "1a", 0.5886, 0.9032, 0.4164], ["O", "1a", 0.5984, 0.1497, 0.7002], ["O", "1a", 0.645, 0.2733, 0.1527], ["O", "1a", 0.711, 0.8171, 0.8247], ["O", "1a", 0.769, 0.516, 0.8177], ["O", "1a", 0.7994, 0.7841, 0.1472], ["O", "1a", 0.8468, 0.1549, 0.9057], ["O", "1a", 0.8663, 0.9766, 0.5079], ["O", "1a", 0.9229, 0.6742, 0.5084], ["O", "1a", 0.9603, 0.0917, 0.1755], ["O", "1a", 0.9832, 0.4619, 0.1449]], "relaxed_in": "r²SCAN", "starting_structure": "a calculated one from the Materials Project"}, "values": {"mean_charges_e": {"Bi": 1.92, "Mo": 2.64, "O": -1.23}, "charges_of_unlike_sites_e": {"Bi1": 1.91, "Bi2": 1.9, "Bi3": 1.98, "Bi4": 1.89, "Bi5": 1.89, "Bi6": 1.92, "Bi7": 1.9, "Bi8": 1.91, "Bi9": 1.88, "Bi10": 1.95, "Bi11": 1.9, "Bi12": 1.99, "Bi13": 1.95, "Bi14": 1.89, "O1": -1.25, "O2": -1.25, "O3": -1.27, "O4": -1.26, "O5": -1.25, "O6": -1.25, "O7": -1.08, "O8": -1.26, "O9": -1.26, "O10": -1.26, "O11": -1.25, "O12": -1.11, "O13": -1.09, "O14": -1.27, "O15": -1.1, "O16": -1.25, "O17": -1.25, "O18": -1.25, "O19": -1.25, "O20": -1.26, "O21": -1.26, "O22": -1.25, "O23": -1.26, "O24": -1.25}, "mean_basin_volumes_Å3": {"Bi": 20.5, "Mo": 11.4, "O": 15.3}}, "ground_state": {"method": "r²SCAN", "program": "our DFT code", "energy_above_hull_meV_per_atom": 0, "magnetic_order": "none"}, "notes_on_the_results": {"notes": ["The remaining notes are on the crystal's structure and ground state.", "The ground state's band edges weren't searched for again with spin–orbit coupling, so its gap with that may be too wide.", "Without spin–orbit coupling, a wide gap in r²SCAN of an oxide of Bi is typically within about 10% of the measured edge of absorption."]}, "run_times": {"this_property": ["Our DFT code, r²SCAN single point with Bader charges (39 atoms, 72 k-points): 70 s on 16 vCPUs (AMD EPYC)."]}}